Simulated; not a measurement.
{"material": "amorphous La₀.₉Hf₀.₁O₁.₁₃N₀.₂₈ on 4H-SiC", "family": "amorphous insulators on GaN and silicon carbide", "design": {"channel": "4H-SiC", "host": "La", "guest": "Hf", "share": 0.1, "nitrogen": 0.2}, "what": "one periodic stack of amorphous La₀.₉Hf₀.₁O₁.₁₃N₀.₂₈ and 4H-SiC(0001), with two interfaces", "formula": "Hf4La33C120H24N13O50Si120", "method": "Quenched from the melt with the learned potential PET-MAD, and partly relaxed in r²SCAN with the channel's inner planes held. The barriers use this stack's line-up, HSE06 edges for the channel, and dielectric-dependent PBE0 edges for the vibrating glass. The channel is two mirrored halves, whose backs are capped with hydrogen and face each other across a gap.", "check_against_measurements": {"summary": "Barriers for holes were compared with 18 photoemission values from three groups, mostly of simple oxides on GaN. A change of insulator within one group's values was 0.63 eV off, against 1.03 eV for predicting no change, but among the metal oxides alone it was hardly better than predicting no change. Barriers for electrons failed the same check (1.6 eV off, no better than no change), and oxynitrides, the interface's own dipole and the other properties are unchecked.", "properties": {"barrier for holes": {"bar": "missed, with an error in a change of 0.63 eV, where 0.5 was allowed and predicting no change gives 1.03", "least_change_taken_as_resolved": "0.65 eV"}}, "failed": {"barrier for electrons": "an error in a change of 1.63 eV, against a bar of 0.50 and 1.60 for predicting no change"}}, "known_limit": "Against 12 measured cases on GaN and SiC, ten of this method's conduction edges were within about 0.8 eV, as often high as low. MgO's was about 3 eV too low, and that of an oxide of Al and Ti 1.5 eV too high. So a change in the barrier for electrons between insulators was no better than predicting none.", "caveats": ["By our own rule, a cell is partly crystallised if its cations' strongest Bragg peak is over half a perfect crystal's. Glassy ones have 0.15 to 0.4 of it, and some lie between.", "The hybrid's gaps of these glasses can miss those of real films by about 2 eV either way. Silica's is 9.9 eV against a measured 8.9 (Afanas'ev and Stesmans, 2000), and MgO's barriers on GaN are 2.3 eV for holes and 0.1 for electrons, against a measured 1.2 and 2.8 (Supardan and colleagues, 2019)."], "quench_ps": 13.8, "partly_crystallised": false, "strongest_bragg_peak_of_the_cations": 0.224, "barriers_ev": {"electrons": -0.059, "holes": 0.511}, "r2scan_gap_at_one_k_point_ev": 1.128, "largest_force_left_ev_angstrom": 0.086, "structure_from_learned_potential": {"lattice_angstrom": [[9.228, 5.328, 0.0], [-9.228, 5.328, 0.0], [0.0, 0.0, 48.309]], "sites_fractional": [["Si", 0.9935, 0.4983, 0.5679], ["Si", 0.1698, 0.8344, 0.5696], ["Si", 0.9999, 0.0068, 0.5672], ["Si", 0.1631, 0.3337, 0.5692], ["Si", 0.3285, 0.6625, 0.5678], ["Si", 0.3309, 0.1623, 0.5675], ["Si", 0.4971, 0.4986, 0.5697], ["Si", 0.67, 0.834, 0.5672], ["Si", 0.5078, 0.9964, 0.5702], ["Si", 0.664, 0.3266, 0.5672], ["Si", 0.8295, 0.663, 0.5667], ["Si", 0.8328, 0.1678, 0.5622], ["C", 0.163, 0.6657, 0.5551], ["C", 0.3373, 0.998, 0.5557], ["C", 0.1671, 0.1683, 0.5543], ["C", 0.3316, 0.4982, 0.5549], ["C", 0.4996, 0.8291, 0.555], ["C", 0.4983, 0.3318, 0.5552], ["C", 0.6641, 0.6645, 0.5547], ["C", 0.8327, 0.9998, 0.553], ["C", 0.664, 0.1633, 0.5531], ["C", 0.8289, 0.4969, 0.5539], ["C", 0.0004, 0.8349, 0.5558], ["C", 0.0001, 0.3358, 0.5538], ["Si", 0.166, 0.6668, 0.5157], ["Si", 0.3343, 0.9993, 0.5161], ["Si", 0.1672, 0.1673, 0.5154], ["Si", 0.3333, 0.4996, 0.5158], ["Si", 0.4995, 0.8325, 0.5158], ["Si", 0.4994, 0.3333, 0.5158], ["Si", 0.6653, 0.6658, 0.5155], ["Si", 0.8331, 0.9999, 0.5144], ["Si", 0.6656, 0.1658, 0.5146], ["Si", 0.8325, 0.4994, 0.5151], ["Si", 0.0007, 0.8338, 0.5159], ["Si", 0.0005, 0.3342, 0.5148], ["C", 0.1667, 0.5, 0.5022], ["C", 0.3333, 0.8333, 0.5022], ["C", 0.1667, 1.0, 0.5022], ["C", 0.3333, 0.3333, 0.5022], ["C", 0.5, 0.6667, 0.5022], ["C", 0.5, 0.1667, 0.5022], ["C", 0.6667, 0.5, 0.5022], ["C", 0.8333, 0.8333, 0.5022], ["C", 0.6667, 1.0, 0.5022], ["C", 0.8333, 0.3333, 0.5022], ["C", 0.0, 0.6667, 0.5022], ["C", 0.0, 0.1667, 0.5022], ["Si", 0.1667, 0.5, 0.463], ["Si", 0.3333, 0.8333, 0.463], ["Si", 0.1667, 1.0, 0.463], ["Si", 0.3333, 0.3333, 0.463], ["Si", 0.5, 0.6667, 0.463], ["Si", 0.5, 0.1667, 0.463], ["Si", 0.6667, 0.5, 0.463], ["Si", 0.8333, 0.8333, 0.463], ["Si", 0.6667, 1.0, 0.463], ["Si", 0.8333, 0.3333, 0.463], ["Si", 0.0, 0.6667, 0.463], ["Si", 0.0, 0.1667, 0.463], ["C", 0.1667, 0.6667, 0.45], ["C", 0.3333, 0.0, 0.45], ["C", 0.1667, 0.1667, 0.45], ["C", 0.3333, 0.5, 0.45], ["C", 0.5, 0.8333, 0.45], ["C", 0.5, 0.3333, 0.45], ["C", 0.6667, 0.6667, 0.45], ["C", 0.8333, 0.0, 0.45], ["C", 0.6667, 0.1667, 0.45], ["C", 0.8333, 0.5, 0.45], ["C", 0.0, 0.8333, 0.45], ["C", 0.0, 0.3333, 0.45], ["Si", 0.1667, 0.6667, 0.4109], ["Si", 0.3333, 0.0, 0.4109], ["Si", 0.1667, 0.1667, 0.4109], ["Si", 0.3333, 0.5, 0.4109], ["Si", 0.5, 0.8333, 0.4109], ["Si", 0.5, 0.3333, 0.4109], ["Si", 0.6667, 0.6667, 0.4109], ["Si", 0.8333, 0.0, 0.4109], ["Si", 0.6667, 0.1667, 0.4109], ["Si", 0.8333, 0.5, 0.4109], ["Si", 0.0, 0.8333, 0.4109], ["Si", 0.0, 0.3333, 0.4109], ["C", 1.0, 0.5, 0.398], ["C", 0.1667, 0.8333, 0.398], ["C", 0.0, 0.0, 0.398], ["C", 0.1667, 0.3333, 0.398], ["C", 0.3333, 0.6667, 0.398], ["C", 0.3333, 0.1667, 0.398], ["C", 0.5, 0.5, 0.398], ["C", 0.6667, 0.8333, 0.398], ["C", 0.5, 1.0, 0.398], ["C", 0.6667, 0.3333, 0.398], ["C", 0.8333, 0.6667, 0.398], ["C", 0.8333, 0.1667, 0.398], ["Si", 1.0, 0.5, 0.3588], ["Si", 0.1667, 0.8333, 0.3588], ["Si", 0.0, 0.0, 0.3588], ["Si", 0.1667, 0.3333, 0.3588], ["Si", 0.3333, 0.6667, 0.3588], ["Si", 0.3333, 0.1667, 0.3588], ["Si", 0.5, 0.5, 0.3588], ["Si", 0.6667, 0.8333, 0.3588], ["Si", 0.5, 1.0, 0.3588], ["Si", 0.6667, 0.3333, 0.3588], ["Si", 0.8333, 0.6667, 0.3588], ["Si", 0.8333, 0.1667, 0.3588], ["C", 0.1667, 0.6667, 0.3457], ["C", 0.3333, 0.0, 0.3457], ["C", 0.1667, 0.1667, 0.3457], ["C", 0.3333, 0.5, 0.3457], ["C", 0.5, 0.8333, 0.3457], ["C", 0.5, 0.3333, 0.3457], ["C", 0.6667, 0.6667, 0.3457], ["C", 0.8333, 0.0, 0.3457], ["C", 0.6667, 0.1667, 0.3457], ["C", 0.8333, 0.5, 0.3457], ["C", 0.0, 0.8333, 0.3457], ["C", 0.0, 0.3333, 0.3457], ["H", 0.1667, 0.6667, 0.3236], ["H", 0.3333, 0.0, 0.3236], ["H", 0.1667, 0.1667, 0.3236], ["H", 0.3333, 0.5, 0.3236], ["H", 0.5, 0.8333, 0.3236], ["H", 0.5, 0.3333, 0.3236], ["H", 0.6667, 0.6667, 0.3236], ["H", 0.8333, 0.0, 0.3236], ["H", 0.6667, 0.1667, 0.3236], ["H", 0.8333, 0.5, 0.3236], ["H", 0.0, 0.8333, 0.3236], ["H", 0.0, 0.3333, 0.3236], ["Si", 0.0023, 0.5006, 0.0031], ["Si", 0.1673, 0.8345, 0.9987], ["Si", 0.0065, 0.0048, 0.9985], ["Si", 0.174, 0.3376, 0.9991], ["Si", 0.3313, 0.6641, 0.0005], ["Si", 0.3359, 0.1642, 0.9986], ["Si", 0.5048, 0.5121, 0.0001], ["Si", 0.6818, 0.8383, 0.9994], ["Si", 0.5047, 0.9964, 0.9969], ["Si", 0.6715, 0.3352, 0.9991], ["Si", 0.8377, 0.6658, 0.9997], ["Si", 0.8451, 0.1714, 0.9998], ["C", 0.1686, 0.6707, 0.0135], ["C", 0.3373, 0.9988, 0.0119], ["C", 0.1721, 0.1692, 0.0122], ["C", 0.3356, 0.5019, 0.0138], ["C", 0.5056, 0.8313, 0.0116], ["C", 0.5025, 0.3368, 0.0112], ["C", 0.6743, 0.6699, 0.0135], ["C", 0.8417, 0.0049, 0.0132], ["C", 0.6712, 0.1667, 0.0116], ["C", 0.8347, 0.4995, 0.0137], ["C", 0.0028, 0.8356, 0.0123], ["C", 0.0078, 0.3366, 0.0137], ["Si", 0.1667, 0.6675, 0.0524], ["Si", 0.334, 0.9997, 0.0513], ["Si", 0.1676, 0.1669, 0.0515], ["Si", 0.3336, 0.5001, 0.0523], ["Si", 0.5013, 0.8333, 0.0513], ["Si", 0.5, 0.3337, 0.0512], ["Si", 0.668, 0.6674, 0.0521], ["Si", 0.8348, 0.0007, 0.052], ["Si", 0.667, 0.1661, 0.0512], ["Si", 0.8333, 0.4997, 0.0525], ["Si", 0.0006, 0.8342, 0.0516], ["Si", 0.0013, 0.3338, 0.0525], ["C", 0.1667, 0.5, 0.065], ["C", 0.3333, 0.8333, 0.065], ["C", 0.1667, 1.0, 0.065], ["C", 0.3333, 0.3333, 0.065], ["C", 0.5, 0.6667, 0.065], ["C", 0.5, 0.1667, 0.065], ["C", 0.6667, 0.5, 0.065], ["C", 0.8333, 0.8333, 0.065], ["C", 0.6667, 1.0, 0.065], ["C", 0.8333, 0.3333, 0.065], ["C", 0.0, 0.6667, 0.065], ["C", 0.0, 0.1667, 0.065], ["Si", 0.1667, 0.5, 0.1042], ["Si", 0.3333, 0.8333, 0.1042], ["Si", 0.1667, 1.0, 0.1042], ["Si", 0.3333, 0.3333, 0.1042], ["Si", 0.5, 0.6667, 0.1042], ["Si", 0.5, 0.1667, 0.1042], ["Si", 0.6667, 0.5, 0.1042], ["Si", 0.8333, 0.8333, 0.1042], ["Si", 0.6667, 1.0, 0.1042], ["Si", 0.8333, 0.3333, 0.1042], ["Si", 0.0, 0.6667, 0.1042], ["Si", 0.0, 0.1667, 0.1042], ["C", 0.1667, 0.6667, 0.1173], ["C", 0.3333, 0.0, 0.1173], ["C", 0.1667, 0.1667, 0.1173], ["C", 0.3333, 0.5, 0.1173], ["C", 0.5, 0.8333, 0.1173], ["C", 0.5, 0.3333, 0.1173], ["C", 0.6667, 0.6667, 0.1173], ["C", 0.8333, 0.0, 0.1173], ["C", 0.6667, 0.1667, 0.1173], ["C", 0.8333, 0.5, 0.1173], ["C", 0.0, 0.8333, 0.1173], ["C", 0.0, 0.3333, 0.1173], ["Si", 0.1667, 0.6667, 0.1564], ["Si", 0.3333, 0.0, 0.1564], ["Si", 0.1667, 0.1667, 0.1564], ["Si", 0.3333, 0.5, 0.1564], ["Si", 0.5, 0.8333, 0.1564], ["Si", 0.5, 0.3333, 0.1564], ["Si", 0.6667, 0.6667, 0.1564], ["Si", 0.8333, 0.0, 0.1564], ["Si", 0.6667, 0.1667, 0.1564], ["Si", 0.8333, 0.5, 0.1564], ["Si", 0.0, 0.8333, 0.1564], ["Si", 0.0, 0.3333, 0.1564], ["C", 1.0, 0.5, 0.1693], ["C", 0.1667, 0.8333, 0.1693], ["C", 0.0, 0.0, 0.1693], ["C", 0.1667, 0.3333, 0.1693], ["C", 0.3333, 0.6667, 0.1693], ["C", 0.3333, 0.1667, 0.1693], ["C", 0.5, 0.5, 0.1693], ["C", 0.6667, 0.8333, 0.1693], ["C", 0.5, 1.0, 0.1693], ["C", 0.6667, 0.3333, 0.1693], ["C", 0.8333, 0.6667, 0.1693], ["C", 0.8333, 0.1667, 0.1693], ["Si", 1.0, 0.5, 0.2085], ["Si", 0.1667, 0.8333, 0.2085], ["Si", 0.0, 0.0, 0.2085], ["Si", 0.1667, 0.3333, 0.2085], ["Si", 0.3333, 0.6667, 0.2085], ["Si", 0.3333, 0.1667, 0.2085], ["Si", 0.5, 0.5, 0.2085], ["Si", 0.6667, 0.8333, 0.2085], ["Si", 0.5, 1.0, 0.2085], ["Si", 0.6667, 0.3333, 0.2085], ["Si", 0.8333, 0.6667, 0.2085], ["Si", 0.8333, 0.1667, 0.2085], ["C", 0.1667, 0.6667, 0.2215], ["C", 0.3333, 0.0, 0.2215], ["C", 0.1667, 0.1667, 0.2215], ["C", 0.3333, 0.5, 0.2215], ["C", 0.5, 0.8333, 0.2215], ["C", 0.5, 0.3333, 0.2215], ["C", 0.6667, 0.6667, 0.2215], ["C", 0.8333, 0.0, 0.2215], ["C", 0.6667, 0.1667, 0.2215], ["C", 0.8333, 0.5, 0.2215], ["C", 0.0, 0.8333, 0.2215], ["C", 0.0, 0.3333, 0.2215], ["H", 0.1667, 0.6667, 0.2437], ["H", 0.3333, 0.0, 0.2437], ["H", 0.1667, 0.1667, 0.2437], ["H", 0.3333, 0.5, 0.2437], ["H", 0.5, 0.8333, 0.2437], ["H", 0.5, 0.3333, 0.2437], ["H", 0.6667, 0.6667, 0.2437], ["H", 0.8333, 0.0, 0.2437], ["H", 0.6667, 0.1667, 0.2437], ["H", 0.8333, 0.5, 0.2437], ["H", 0.0, 0.8333, 0.2437], ["H", 0.0, 0.3333, 0.2437], ["N", 0.4966, 0.1504, 0.9133], ["N", 0.5589, 0.7292, 0.8905], ["La", 0.6206, 0.9583, 0.8751], ["La", 0.0178, 0.2459, 0.7563], ["O", 0.1405, 0.1435, 0.7793], ["La", 0.6333, 0.1952, 0.8196], ["O", 0.5062, 0.5412, 0.9669], ["O", 0.1838, 0.3648, 0.8337], ["N", 0.4557, 0.2924, 0.6544], ["O", 0.1738, 0.4014, 0.7201], ["O", 0.859, 0.4444, 0.8196], ["La", 0.7615, 0.2804, 0.7018], ["O", 0.8376, 0.9858, 0.778], ["O", 0.664, 0.3057, 0.6004], ["La", 0.7832, 0.1024, 0.6261], ["O", 0.8755, 0.1871, 0.9667], ["O", 0.694, 0.8478, 0.6009], ["N", 0.4939, 0.4948, 0.6058], ["O", 0.9271, 0.4706, 0.7317], ["N", 0.1145, 0.5133, 0.7755], ["La", 0.2601, 0.9178, 0.8088], ["La", 0.1727, 0.8034, 0.8784], ["O", 0.1796, 0.3441, 0.9655], ["La", 0.9937, 0.3854, 0.8533], ["La", 0.358, 0.2993, 0.8074], ["O", 0.4392, 0.0042, 0.8497], ["O", 0.8165, 0.1359, 0.8414], ["O", 0.229, 0.365, 0.6577], ["La", 0.5591, 0.8946, 0.6937], ["O", 0.1668, 0.9774, 0.9097], ["La", 0.5092, 0.7603, 0.9395], ["O", 0.186, 0.8699, 0.7588], ["O", 0.3183, 0.6566, 0.6017], ["O", 0.9821, 0.6641, 0.9069], ["O", 0.823, 0.6561, 0.6007], ["La", 0.3509, 0.1049, 0.7401], ["La", 0.5949, 0.5903, 0.7525], ["O", 0.5667, 0.6412, 0.6767], ["O", 0.7956, 0.7739, 0.7247], ["O", 0.5053, 0.5578, 0.7981], ["La", 0.9804, 0.8447, 0.6262], ["O", 0.8613, 0.6581, 0.6624], ["La", 0.959, 0.8491, 0.7634], ["Hf", 0.7759, 0.7534, 0.6839], ["O", 0.4752, 0.7486, 0.7365], ["N", 0.5522, 0.3463, 0.837], ["La", 0.7423, 0.5869, 0.8235], ["La", 0.3111, 0.6109, 0.8075], ["La", 0.9247, 0.8199, 0.9334], ["La", 0.3871, 0.3848, 0.693], ["La", 0.1211, 0.4915, 0.635], ["O", 0.6266, 0.0919, 0.6627], ["La", 0.6804, 0.4592, 0.6328], ["La", 0.7086, 0.1797, 0.9365], ["La", 0.4909, 0.363, 0.9389], ["O", 0.7101, 0.8451, 0.9661], ["La", 0.1912, 0.6132, 0.7319], ["N", 0.153, 0.3346, 0.6041], ["La", 0.9887, 0.0573, 0.8213], ["N", 0.3217, 0.3345, 0.9038], ["O", 0.5428, 0.0661, 0.7233], ["N", 0.5041, 0.9861, 0.9616], ["O", 0.1595, 0.8272, 0.9643], ["O", 0.7825, 0.2458, 0.7742], ["O", 0.9666, 0.8338, 0.8142], ["N", 0.7958, 0.5919, 0.776], ["O", 0.3206, 0.1543, 0.6018], ["O", 0.3048, 0.6485, 0.9672], ["Hf", 0.3386, 0.981, 0.9363], ["O", 0.3779, 0.7914, 0.6635], ["O", 0.8436, 0.6555, 0.9662], ["O", 0.9214, 0.303, 0.6629], ["O", 0.2002, 0.1381, 0.7083], ["O", 0.446, 0.8581, 0.7971], ["O", 0.8075, 0.079, 0.9062], ["O", 0.3361, 0.153, 0.9644], ["O", 0.8487, 0.1413, 0.7182], ["La", 0.621, 0.9721, 0.7639], ["O", 0.4988, 0.3661, 0.7341], ["La", 0.0213, 0.1653, 0.6851], ["La", 0.4128, 0.035, 0.637], ["N", 0.5411, 0.9987, 0.605], ["O", 0.1734, 0.8423, 0.6038], ["N", 0.8355, 0.937, 0.6625], ["La", 0.3829, 0.185, 0.8745], ["Hf", 0.321, 0.3185, 0.6238], ["Hf", 0.895, 0.4643, 0.7748], ["O", 0.1927, 0.636, 0.8468], ["O", 0.4295, 0.1319, 0.7881], ["O", 0.9777, 0.4891, 0.6013], ["N", 0.307, 0.7917, 0.914], ["La", 0.3325, 0.5262, 0.8809], ["O", 0.6792, 0.3444, 0.9654], ["O", 0.0887, 0.4223, 0.9021], ["O", 0.0151, 0.0105, 0.9647], ["La", 0.5085, 0.7205, 0.63], ["La", 0.101, 0.5906, 0.9388], ["La", 0.0804, 0.2086, 0.9281], ["O", 0.2151, 0.0826, 0.8357], ["O", 0.9887, 0.0201, 0.6006]]}, "structure_after_r2scan": {"lattice_angstrom": [[9.228, 5.328, 0.0], [-9.228, 5.328, 0.0], [0.0, 0.0, 48.309]], "sites_fractional": [["Si", 0.9923, 0.4989, 0.5679], ["Si", 0.1662, 0.8337, 0.5697], ["Si", 0.9999, 0.0061, 0.5672], ["Si", 0.164, 0.3334, 0.569], ["Si", 0.3265, 0.6617, 0.5677], ["Si", 0.3299, 0.1623, 0.5673], ["Si", 0.4962, 0.4981, 0.5698], ["Si", 0.6669, 0.8321, 0.5672], ["Si", 0.5033, 0.9939, 0.5699], ["Si", 0.6646, 0.3281, 0.5673], ["Si", 0.8288, 0.6637, 0.5672], ["Si", 0.8329, 0.1676, 0.5578], ["C", 0.1618, 0.6656, 0.5552], ["C", 0.335, 0.9974, 0.5558], ["C", 0.1662, 0.1677, 0.5542], ["C", 0.331, 0.4981, 0.5548], ["C", 0.4976, 0.8284, 0.5549], ["C", 0.498, 0.3313, 0.5553], ["C", 0.6635, 0.6643, 0.5548], ["C", 0.8316, 0.9994, 0.5532], ["C", 0.6635, 0.1627, 0.5535], ["C", 0.8285, 0.4977, 0.554], ["C", 0.9985, 0.8344, 0.5557], ["C", 0.9995, 0.3353, 0.5539], ["Si", 0.1656, 0.6671, 0.5159], ["Si", 0.3335, 0.9987, 0.5161], ["Si", 0.1673, 0.1672, 0.5154], ["Si", 0.3336, 0.4994, 0.5159], ["Si", 0.4987, 0.8317, 0.5157], ["Si", 0.4996, 0.3338, 0.5159], ["Si", 0.6648, 0.6652, 0.5156], ["Si", 0.8329, 0.999, 0.5139], ["Si", 0.6649, 0.1656, 0.5142], ["Si", 0.8324, 0.5001, 0.5153], ["Si", 0.0006, 0.8337, 0.516], ["Si", 0.0012, 0.3348, 0.5143], ["C", 0.1667, 0.5, 0.5022], ["C", 0.3333, 0.8333, 0.5022], ["C", 0.1667, 1.0, 0.5022], ["C", 0.3333, 0.3333, 0.5022], ["C", 0.5, 0.6667, 0.5022], ["C", 0.5, 0.1667, 0.5022], ["C", 0.6667, 0.5, 0.5022], ["C", 0.8333, 0.8333, 0.5022], ["C", 0.6667, 1.0, 0.5022], ["C", 0.8333, 0.3333, 0.5022], ["C", 0.0, 0.6667, 0.5022], ["C", 0.0, 0.1667, 0.5022], ["Si", 0.1667, 0.5, 0.463], ["Si", 0.3333, 0.8333, 0.463], ["Si", 0.1667, 1.0, 0.463], ["Si", 0.3333, 0.3333, 0.463], ["Si", 0.5, 0.6667, 0.463], ["Si", 0.5, 0.1667, 0.463], ["Si", 0.6667, 0.5, 0.463], ["Si", 0.8333, 0.8333, 0.463], ["Si", 0.6667, 1.0, 0.463], ["Si", 0.8333, 0.3333, 0.463], ["Si", 0.0, 0.6667, 0.463], ["Si", 0.0, 0.1667, 0.463], ["C", 0.1667, 0.6667, 0.45], ["C", 0.3333, 0.0, 0.45], ["C", 0.1667, 0.1667, 0.45], ["C", 0.3333, 0.5, 0.45], ["C", 0.5, 0.8333, 0.45], ["C", 0.5, 0.3333, 0.45], ["C", 0.6667, 0.6667, 0.45], ["C", 0.8333, 0.0, 0.45], ["C", 0.6667, 0.1667, 0.45], ["C", 0.8333, 0.5, 0.45], ["C", 0.0, 0.8333, 0.45], ["C", 0.0, 0.3333, 0.45], ["Si", 0.1667, 0.6667, 0.4109], ["Si", 0.3333, 0.0, 0.4109], ["Si", 0.1667, 0.1667, 0.4109], ["Si", 0.3333, 0.5, 0.4109], ["Si", 0.5, 0.8333, 0.4109], ["Si", 0.5, 0.3333, 0.4109], ["Si", 0.6667, 0.6667, 0.4109], ["Si", 0.8333, 0.0, 0.4109], ["Si", 0.6667, 0.1667, 0.4109], ["Si", 0.8333, 0.5, 0.4109], ["Si", 0.0, 0.8333, 0.4109], ["Si", 0.0, 0.3333, 0.4109], ["C", 1.0, 0.5, 0.398], ["C", 0.1667, 0.8333, 0.398], ["C", 0.0, 0.0, 0.398], ["C", 0.1667, 0.3333, 0.398], ["C", 0.3333, 0.6667, 0.398], ["C", 0.3333, 0.1667, 0.398], ["C", 0.5, 0.5, 0.398], ["C", 0.6667, 0.8333, 0.398], ["C", 0.5, 1.0, 0.398], ["C", 0.6667, 0.3333, 0.398], ["C", 0.8333, 0.6667, 0.398], ["C", 0.8333, 0.1667, 0.398], ["Si", 1.0, 0.5, 0.3588], ["Si", 0.1667, 0.8333, 0.3588], ["Si", 0.0, 0.0, 0.3588], ["Si", 0.1667, 0.3333, 0.3588], ["Si", 0.3333, 0.6667, 0.3588], ["Si", 0.3333, 0.1667, 0.3588], ["Si", 0.5, 0.5, 0.3588], ["Si", 0.6667, 0.8333, 0.3588], ["Si", 0.5, 1.0, 0.3588], ["Si", 0.6667, 0.3333, 0.3588], ["Si", 0.8333, 0.6667, 0.3588], ["Si", 0.8333, 0.1667, 0.3588], ["C", 0.1667, 0.6667, 0.3457], ["C", 0.3333, 0.0, 0.3457], ["C", 0.1667, 0.1667, 0.3457], ["C", 0.3333, 0.5, 0.3457], ["C", 0.5, 0.8333, 0.3457], ["C", 0.5, 0.3333, 0.3457], ["C", 0.6667, 0.6667, 0.3457], ["C", 0.8333, 0.0, 0.3457], ["C", 0.6667, 0.1667, 0.3457], ["C", 0.8333, 0.5, 0.3457], ["C", 0.0, 0.8333, 0.3457], ["C", 0.0, 0.3333, 0.3457], ["H", 0.1667, 0.6667, 0.3236], ["H", 0.3333, 0.0, 0.3236], ["H", 0.1667, 0.1667, 0.3236], ["H", 0.3333, 0.5, 0.3236], ["H", 0.5, 0.8333, 0.3236], ["H", 0.5, 0.3333, 0.3236], ["H", 0.6667, 0.6667, 0.3236], ["H", 0.8333, 0.0, 0.3236], ["H", 0.6667, 0.1667, 0.3236], ["H", 0.8333, 0.5, 0.3236], ["H", 0.0, 0.8333, 0.3236], ["H", 0.0, 0.3333, 0.3236], ["Si", 0.9996, 0.4989, 0.009], ["Si", 0.1647, 0.8365, 0.9991], ["Si", 0.003, 0.0046, 0.9995], ["Si", 0.1733, 0.3382, 0.0002], ["Si", 0.3318, 0.6641, 0.9997], ["Si", 0.3336, 0.1656, 0.9985], ["Si", 0.5028, 0.5094, 0.9999], ["Si", 0.6772, 0.8353, 0.9991], ["Si", 0.5009, 0.9969, 0.9964], ["Si", 0.6664, 0.3321, 0.9988], ["Si", 0.836, 0.666, 0.0002], ["Si", 0.8381, 0.1692, 0.9992], ["C", 0.1664, 0.6694, 0.0129], ["C", 0.3349, 0.9994, 0.0118], ["C", 0.1699, 0.1692, 0.0126], ["C", 0.335, 0.5027, 0.0139], ["C", 0.503, 0.8319, 0.0112], ["C", 0.5005, 0.3359, 0.0115], ["C", 0.6719, 0.6683, 0.0135], ["C", 0.8373, 0.0039, 0.013], ["C", 0.6676, 0.1657, 0.0115], ["C", 0.8319, 0.4978, 0.0137], ["C", 0.0006, 0.8355, 0.0128], ["C", 0.0037, 0.3341, 0.0137], ["Si", 0.1673, 0.668, 0.0529], ["Si", 0.3337, 0.0003, 0.0512], ["Si", 0.1678, 0.167, 0.0517], ["Si", 0.3343, 0.5005, 0.0522], ["Si", 0.5012, 0.8331, 0.051], ["Si", 0.4993, 0.3331, 0.0512], ["Si", 0.6676, 0.6674, 0.052], ["Si", 0.8334, 0.0003, 0.0517], ["Si", 0.6657, 0.1652, 0.0511], ["Si", 0.8318, 0.4992, 0.0531], ["Si", 0.0001, 0.8346, 0.0518], ["Si", 0.0004, 0.3324, 0.0531], ["C", 0.1667, 0.5, 0.065], ["C", 0.3333, 0.8333, 0.065], ["C", 0.1667, 1.0, 0.065], ["C", 0.3333, 0.3333, 0.065], ["C", 0.5, 0.6667, 0.065], ["C", 0.5, 0.1667, 0.065], ["C", 0.6667, 0.5, 0.065], ["C", 0.8333, 0.8333, 0.065], ["C", 0.6667, 1.0, 0.065], ["C", 0.8333, 0.3333, 0.065], ["C", 0.0, 0.6667, 0.065], ["C", 0.0, 0.1667, 0.065], ["Si", 0.1667, 0.5, 0.1042], ["Si", 0.3333, 0.8333, 0.1042], ["Si", 0.1667, 1.0, 0.1042], ["Si", 0.3333, 0.3333, 0.1042], ["Si", 0.5, 0.6667, 0.1042], ["Si", 0.5, 0.1667, 0.1042], ["Si", 0.6667, 0.5, 0.1042], ["Si", 0.8333, 0.8333, 0.1042], ["Si", 0.6667, 1.0, 0.1042], ["Si", 0.8333, 0.3333, 0.1042], ["Si", 0.0, 0.6667, 0.1042], ["Si", 0.0, 0.1667, 0.1042], ["C", 0.1667, 0.6667, 0.1173], ["C", 0.3333, 0.0, 0.1173], ["C", 0.1667, 0.1667, 0.1173], ["C", 0.3333, 0.5, 0.1173], ["C", 0.5, 0.8333, 0.1173], ["C", 0.5, 0.3333, 0.1173], ["C", 0.6667, 0.6667, 0.1173], ["C", 0.8333, 0.0, 0.1173], ["C", 0.6667, 0.1667, 0.1173], ["C", 0.8333, 0.5, 0.1173], ["C", 0.0, 0.8333, 0.1173], ["C", 0.0, 0.3333, 0.1173], ["Si", 0.1667, 0.6667, 0.1564], ["Si", 0.3333, 0.0, 0.1564], ["Si", 0.1667, 0.1667, 0.1564], ["Si", 0.3333, 0.5, 0.1564], ["Si", 0.5, 0.8333, 0.1564], ["Si", 0.5, 0.3333, 0.1564], ["Si", 0.6667, 0.6667, 0.1564], ["Si", 0.8333, 0.0, 0.1564], ["Si", 0.6667, 0.1667, 0.1564], ["Si", 0.8333, 0.5, 0.1564], ["Si", 0.0, 0.8333, 0.1564], ["Si", 0.0, 0.3333, 0.1564], ["C", 1.0, 0.5, 0.1693], ["C", 0.1667, 0.8333, 0.1693], ["C", 0.0, 0.0, 0.1693], ["C", 0.1667, 0.3333, 0.1693], ["C", 0.3333, 0.6667, 0.1693], ["C", 0.3333, 0.1667, 0.1693], ["C", 0.5, 0.5, 0.1693], ["C", 0.6667, 0.8333, 0.1693], ["C", 0.5, 1.0, 0.1693], ["C", 0.6667, 0.3333, 0.1693], ["C", 0.8333, 0.6667, 0.1693], ["C", 0.8333, 0.1667, 0.1693], ["Si", 1.0, 0.5, 0.2085], ["Si", 0.1667, 0.8333, 0.2085], ["Si", 0.0, 0.0, 0.2085], ["Si", 0.1667, 0.3333, 0.2085], ["Si", 0.3333, 0.6667, 0.2085], ["Si", 0.3333, 0.1667, 0.2085], ["Si", 0.5, 0.5, 0.2085], ["Si", 0.6667, 0.8333, 0.2085], ["Si", 0.5, 1.0, 0.2085], ["Si", 0.6667, 0.3333, 0.2085], ["Si", 0.8333, 0.6667, 0.2085], ["Si", 0.8333, 0.1667, 0.2085], ["C", 0.1667, 0.6667, 0.2215], ["C", 0.3333, 0.0, 0.2215], ["C", 0.1667, 0.1667, 0.2215], ["C", 0.3333, 0.5, 0.2215], ["C", 0.5, 0.8333, 0.2215], ["C", 0.5, 0.3333, 0.2215], ["C", 0.6667, 0.6667, 0.2215], ["C", 0.8333, 0.0, 0.2215], ["C", 0.6667, 0.1667, 0.2215], ["C", 0.8333, 0.5, 0.2215], ["C", 0.0, 0.8333, 0.2215], ["C", 0.0, 0.3333, 0.2215], ["H", 0.1667, 0.6667, 0.2437], ["H", 0.3333, 0.0, 0.2437], ["H", 0.1667, 0.1667, 0.2437], ["H", 0.3333, 0.5, 0.2437], ["H", 0.5, 0.8333, 0.2437], ["H", 0.5, 0.3333, 0.2437], ["H", 0.6667, 0.6667, 0.2437], ["H", 0.8333, 0.0, 0.2437], ["H", 0.6667, 0.1667, 0.2437], ["H", 0.8333, 0.5, 0.2437], ["H", 0.0, 0.8333, 0.2437], ["H", 0.0, 0.3333, 0.2437], ["N", 0.4791, 0.1485, 0.9122], ["N", 0.509, 0.6996, 0.8849], ["La", 0.5516, 0.9263, 0.8731], ["La", 0.9509, 0.2235, 0.7587], ["O", 0.076, 0.1191, 0.7802], ["La", 0.5822, 0.1856, 0.8206], ["O", 0.5025, 0.5339, 0.9667], ["O", 0.1248, 0.3472, 0.8331], ["N", 0.454, 0.2911, 0.6545], ["O", 0.1107, 0.3706, 0.7222], ["O", 0.8017, 0.4296, 0.8204], ["La", 0.7141, 0.2537, 0.7008], ["O", 0.7732, 0.9688, 0.781], ["O", 0.6672, 0.3057, 0.6005], ["La", 0.7656, 0.0986, 0.6276], ["O", 0.865, 0.1903, 0.9661], ["O", 0.6902, 0.8477, 0.6007], ["N", 0.4915, 0.4925, 0.6061], ["O", 0.8629, 0.4461, 0.7321], ["N", 0.0521, 0.4976, 0.7759], ["La", 0.203, 0.9061, 0.8099], ["La", 0.1387, 0.797, 0.8791], ["O", 0.1755, 0.3496, 0.9668], ["La", 0.9453, 0.3792, 0.8544], ["La", 0.3033, 0.2832, 0.806], ["O", 0.3743, 0.9871, 0.8506], ["O", 0.7671, 0.1313, 0.845], ["O", 0.2187, 0.3608, 0.658], ["La", 0.5142, 0.8673, 0.695], ["O", 0.1432, 0.9783, 0.9111], ["La", 0.5081, 0.7711, 0.937], ["O", 0.1306, 0.8594, 0.76], ["O", 0.3155, 0.6563, 0.6015], ["O", 0.9574, 0.6568, 0.9091], ["O", 0.823, 0.6578, 0.6012], ["La", 0.3019, 0.0844, 0.7399], ["La", 0.5415, 0.5774, 0.7532], ["O", 0.5486, 0.6368, 0.6766], ["O", 0.7497, 0.7686, 0.7256], ["O", 0.4466, 0.5447, 0.7981], ["La", 0.9719, 0.8487, 0.6279], ["O", 0.8489, 0.6617, 0.6636], ["La", 0.9032, 0.8387, 0.7658], ["Hf", 0.7567, 0.7524, 0.6848], ["O", 0.4177, 0.7275, 0.7376], ["N", 0.4931, 0.3321, 0.837], ["La", 0.6838, 0.5744, 0.8243], ["La", 0.2537, 0.5957, 0.8074], ["La", 0.9073, 0.8183, 0.9353], ["La", 0.3732, 0.3716, 0.692], ["La", 0.1177, 0.4909, 0.6347], ["O", 0.601, 0.068, 0.6627], ["La", 0.6811, 0.4578, 0.6331], ["La", 0.6992, 0.1801, 0.9336], ["La", 0.4904, 0.3676, 0.9368], ["O", 0.7024, 0.8359, 0.9658], ["La", 0.1291, 0.5856, 0.7324], ["N", 0.155, 0.3361, 0.6039], ["La", 0.9323, 0.0447, 0.8239], ["N", 0.2992, 0.3323, 0.9059], ["O", 0.4919, 0.0449, 0.7225], ["N", 0.4958, 0.9896, 0.9609], ["O", 0.1558, 0.8293, 0.9649], ["O", 0.7228, 0.2289, 0.7757], ["O", 0.9097, 0.8217, 0.8166], ["N", 0.7405, 0.5798, 0.777], ["O", 0.3182, 0.1556, 0.6016], ["O", 0.3044, 0.6532, 0.9665], ["Hf", 0.328, 0.9838, 0.9367], ["O", 0.3475, 0.7696, 0.6613], ["O", 0.8463, 0.6504, 0.967], ["O", 0.897, 0.2989, 0.6616], ["O", 0.18, 0.1272, 0.7035], ["O", 0.3919, 0.8441, 0.7992], ["O", 0.6932, 0.9901, 0.9109], ["O", 0.3312, 0.1578, 0.9642], ["O", 0.8027, 0.1184, 0.7187], ["La", 0.5589, 0.9534, 0.7655], ["O", 0.4344, 0.3463, 0.7382], ["La", 0.9986, 0.1691, 0.687], ["La", 0.3915, 0.0177, 0.6354], ["N", 0.5322, 0.9947, 0.6047], ["O", 0.1662, 0.8434, 0.6039], ["N", 0.8144, 0.9315, 0.6625], ["La", 0.3372, 0.1734, 0.8751], ["Hf", 0.3182, 0.3166, 0.624], ["Hf", 0.834, 0.448, 0.7751], ["O", 0.1415, 0.6244, 0.847], ["O", 0.3771, 0.1145, 0.7886], ["O", 0.9748, 0.4864, 0.6012], ["N", 0.284, 0.7872, 0.9132], ["La", 0.2901, 0.5071, 0.8797], ["O", 0.673, 0.3413, 0.9652], ["O", 0.037, 0.3954, 0.9045], ["O", 0.0103, 0.0102, 0.9657], ["La", 0.5045, 0.7191, 0.6299], ["La", 0.0901, 0.5935, 0.9393], ["La", 0.0803, 0.2092, 0.9312], ["O", 0.1615, 0.0761, 0.8366], ["O", 0.9866, 0.0201, 0.6005]]}, "definitions": "The barrier for holes is the channel's valence edge less the insulator's, and that for electrons is the insulator's conduction edge less the channel's. By our own rule, the glass's valence edge passes over one filled level for every 20 anions, which in oxides usually puts it 0.2 to 0.7 eV under the highest, and with nitrogen can put it further. Its conduction edge passes over up to as many empty levels that are spread over fewer than ten atoms.", "run_times": ["r²SCAN and HSE06 on the channel's crystal (8 atoms): 8 s on 16 vCPUs (Intel Xeon).", "melt, quench and vibrations of the glass with PET-MAD, 6 runs (94 atoms): 772 to 1,903 s each on 4 vCPUs (AMD EPYC, Intel Xeon).", "r²SCAN relaxation of the glass in the DFT code, 6 runs (94 atoms): 177 to 720 s each on 16 vCPUs (AMD EPYC, Intel Xeon).", "levels of the glass in the DFT code, once with HSE06 and twice with dielectric-dependent PBE0, 6 runs (94 atoms): 353 to 561 s each on 16 vCPUs (AMD EPYC, Intel Xeon).", "melt and quench of the insulator on the channel with PET-MAD, 10 runs (268 atoms): 958 to 1,598 s each on 16 vCPUs (AMD EPYC, Intel Xeon).", "r²SCAN relaxation of the stack in the DFT code, 10 runs (364 atoms): 292 to 1,184 s each on 16 vCPUs (AMD EPYC, Intel Xeon)."]}